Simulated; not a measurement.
{"formula": "CeGeOS2", "space_group": "P2_1/m", "property": "Bader charges", "method": {"name": "r²SCAN, with Bader's analysis of the density", "program": "our DFT code", "known_error": "In our tests on over 100 crystals, our DFT code's and VASP's mean charges of an element differed by 0.01 e in the median, and by about 0.3 e at most, in perchlorates, where our DFT code's match a calculation with all the electrons."}, "notes": ["Sites are numbered by element in the order of the structure's list, and are given only where an element's atoms differ by 0.05 e or more.", "A Bader charge is not an oxidation state: in a salt it's usually smaller, and in an alloy it also counts how the atoms share the space.", "Our own script averages the atoms' charges, and gives any maximum of the density on a bond between two like atoms of a non-metal or metalloid to those atoms.", "Electrons between the atoms, as in an electride, count as an atom's unless the density has a maximum there.", "The remaining notes are on the crystal's structure and ground state.", "r²SCAN leaves the 4f electron of trivalent Ce at the Fermi level, which can make an insulator a metal. A partly filled 4f shell has several states in r²SCAN, and a calculation can end in one that is up to 0.1 eV per atom above the lowest."], "values": {"mean_charges_e": {"Ce": 2.19, "Ge": 0.92, "O": -1.21, "S": -0.95}, "charges_of_unlike_sites_e": {"S1": -0.88, "S2": -1.02}, "mean_basin_volumes_Å3": {"Ce": 16.2, "Ge": 17.7, "O": 11.1, "S": 23.4}}, "structure": {"cell": {"a": 4.003, "b": 3.809, "c": 12.195, "beta": 99.33}, "sites": [["Ce", "2e", 0.2025, 0.25, 0.3923], ["Ge", "2e", 0.5835, 0.25, 0.8906], ["O", "2e", 0.7521, 0.25, 0.5019], ["S", "2e", 0.0675, 0.25, 0.1435], ["S", "2e", 0.3476, 0.25, 0.6988]], "relaxed_in": "r²SCAN", "starting_structure": "a calculated one, made by putting other elements into a structure from the Materials Project or the Crystallography Open Database and relaxing it with the learned potential PET-OMat"}, "ground_state": {"method": "r²SCAN", "program": "our DFT code", "energy_above_hull_meV_per_atom": 46, "magnetic_order": "none"}, "notes_on_the_results": {"notes": ["The remaining notes are on the crystal's structure and ground state.", "The crystal's relaxation began in space group P4/nmm with 10 atoms in the primitive cell, and didn't keep that symmetry."]}, "run_times": {"this_property": ["Our DFT code, r²SCAN single point with Bader charges (10 atoms, 480 k-points): 3.3 min on 4 vCPUs (Intel Xeon)."]}}